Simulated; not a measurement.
{"formula": "Sr5Al4", "space_group": "C2/m", "property": "plasma frequency and Fermi velocity", "method": {"name": "r²SCAN", "program": "The DFT code and BoltzTraP2 26.3.1", "known_error": "In our tests on 28 metals, its plasma frequencies missed the measured ones by 13% in the median and were mostly too high, most of all in the magnets Fe and FeSn, at 1.7 and 2.6 times the measured."}, "notes": ["BoltzTraP2 interpolated the bands from 1498 irreducible k-points. The sums over the Fermi surface are at 300 K, without spin–orbit coupling. The plasma frequency is Drude's, unscreened. All electrons are taken to have one mean free path λ, which isn't calculated. Correlations that make electrons heavier are left out."], "structure": {"cell": {"a": 11.588, "b": 5.151, "c": 11.476, "beta": 113.33}, "sites": [["Sr", "2a", 0, 0, 0], ["Sr", "4i", 0.1089, 0, 0.3986], ["Sr", "4i", 0.2469, 0, 0.8269], ["Al", "4i", 0.4072, 0, 0.3833], ["Al", "4i", 0.445, 0, 0.1732]], "relaxed_in": "r²SCAN", "starting_structure": "a calculated one from the Alexandria database"}, "values": {"plasma_frequency_eV": 2.04, "rms_fermi_velocity_1e5_m_per_s": 2.9, "resistivity_times_mean_free_path_1e-16_ohm_m2": 36.8, "lowest_plasma_frequency_eV": 1.67, "highest_plasma_frequency_eV": 2.51, "resistivity_times_mean_free_path_along_best_axis_1e-16_ohm_m2": 25.0, "resistivity_times_mean_free_path_along_worst_axis_1e-16_ohm_m2": 54.4}, "ground_state": {"method": "r²SCAN", "program": "dft", "energy_above_hull_meV_per_atom": 64, "magnetic_order": "none"}, "notes_on_the_results": {"notes": ["The plasma frequency is 2.51 eV along b, 1.86 at 5° from the normal to the ab plane and 1.67 at 5° from a, with a root mean square of 2.04. On their own k-mesh, these sums have 0.67 states per eV and atom at the Fermi level.", "The resistivity times λ is 25.0 × 10⁻¹⁶ Ω m² along b, 43.3 at 4° from the normal to the ab plane and 54.4 at 4° from a, with a harmonic mean of 36.8."]}, "run_times": {"this_property": ["r²SCAN single point with band energies, 7 runs (9 atoms, 144 k-points): from 8 s (bands at 69 k-points) to 23 s (bands at 1,498 k-points) on 16 vCPUs, summing to 93 s.", "BoltzTraP2, band interpolation and Boltzmann transport, 4 runs (9 atoms, 6 bands): from 3 s (69 irreducible k-points) to 12 s (1,498 irreducible k-points) on 4 vCPUs (AMD EPYC), summing to 22 s.", "Together these used 26 vCPU-minutes."]}}